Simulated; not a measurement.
{"formula": "C7H8KNO3", "space_group": "P2_1/c", "property": "point defect", "of": {"defect": "C vacancy", "site": ["C", "4e", 0.2957, 0.6479, 0.6437]}, "method": {"name": "r²SCAN+rVV10 supercell at one k-point, searched from several starting structures in PBEsol, corrected for its size, and set against HSE06's band edges", "program": "VASP 6.6.1, with our DFT code for the band edges and the permittivity, and pydefect 0.10.1 for the correction"}, "notes": ["Only the nearest neighbours are listed, so longer bonds may be left out.", "The remaining notes are on the crystal's structure and ground state.", "The gap in r²SCAN+rVV10 is typically 20 to 30% too narrow, by our tests."], "caution": "Some of these results are doubtful; see the notes after them.", "structure": {"cell": {"a": 14.582, "b": 7.457, "c": 7.298, "beta": 96.78}, "sites": [["K", "4e", 0.0197, 0.2449, 0.0711], ["C", "4e", 0.1516, 0.5852, 0.7824], ["C", "4e", 0.2523, 0.5511, 0.7727], ["C", "4e", 0.2957, 0.6479, 0.6437], ["C", "4e", 0.3046, 0.075, 0.3857], ["C", "4e", 0.3877, 0.6225, 0.62], ["C", "4e", 0.3984, 0.0981, 0.3632], ["C", "4e", 0.4393, 0.4984, 0.7323], ["O", "4e", 0.1053, 0.0276, 0.3618], ["O", "4e", 0.1173, 0.7265, 0.7062], ["O", "4e", 0.1285, 0.0643, 0.8316], ["N", "4e", 0.2665, 0.1799, 0.513], ["H", "4e", 0.1402, 0.5588, 0.2926], ["H", "4e", 0.1864, 0.1143, 0.8899], ["H", "4e", 0.2075, 0.1305, 0.554], ["H", "4e", 0.2541, 0.7442, 0.5598], ["H", "4e", 0.312, 0.2307, 0.6152], ["H", "4e", 0.418, 0.699, 0.5161], ["H", "4e", 0.4385, 0.1935, 0.4519], ["H", "4e", 0.4881, 0.5231, 0.2807]], "relaxed_in": "r²SCAN+rVV10", "starting_structure": "a measured one from the Crystallography Open Database"}, "values": {"stable_charges": null, "transition_levels": null, "formation_energy_with_fermi_level_at_valence_band_top_eV": null, "formation_energy_with_fermi_level_in_mid_gap_eV": null}, "ground_state": {"method": "r²SCAN+rVV10", "program": "our DFT code", "energy_above_hull_meV_per_atom": 109, "magnetic_order": "none"}, "notes_on_the_results": {"notes": ["Charges from +2 to −2 were calculated, in a supercell of 160 atoms whose images lie 10.4 Å apart. There, at one mean-value k-point, away from Γ, VASP relaxed twelve defect structures with PBEsol, and then, with r²SCAN+rVV10, the best at each charge that the defect held. A relaxation stops, often at its first step in the second functional, once it is predicted to gain under 4 meV more in the first or 8 meV in the second, and that gain is counted. One that runs out of steps may have up to 50 meV left. The size correction (after Kumagai and Oba) uses a static permittivity of 3.8 to 5.1 by axis. Of three sites it is on the one that is lowest at a charge of 0, by 0.08 and 2.96 eV in PBEsol. Its other charges were started only there, and on another site its levels may differ. Of the seven sites that C has, only three were calculated.", "The band edges are HSE06's, by our DFT code, 4.2 eV apart. Aligned by the mean electrostatic potential, HSE06's valence-band top lies 0.39 eV below r²SCAN+rVV10's, and its conduction-band bottom 0.38 eV above r²SCAN+rVV10's, whose gap is 3.42 eV with the supercell's settings. Unless it is said below, a deep level stays put while those edges move, so its depth changes by that edge's shift.", "The defect's levels aren't settled, since at a charge of +2 a run didn't finish or didn't settle.", "The study goes on without counting those runs of the defect, so none of the numbers below is settled. That leaves no calculated state at a charge of +2, though one there may be stable. It may lie far lower, so any formation energy below may be far too high, and any charge beyond those that were calculated is a guess. As the Fermi level rises through the gap, the defect's charge goes from +1 to 0. (+1/0) lies 0.28 eV above the valence-band top and 3.91 eV below the conduction-band bottom.", "At a charge of 0, one H atom nearby moves 1.8 Å, into the empty site, and then has 1 C at 1.10 Å, while 2 other H atoms move 0.9 to 1.5 Å, and 3 atoms have between them formed 1 C–H bond of 1.10 Å and 1 C–C bond of 1.50 Å. At a charge of +1, with one unpaired electron and 33% of the atoms' spin on one C, one H atom nearby moves 1.8 Å, into the empty site, and then has 1 C at 1.10 Å, while 2 other H atoms move 1.1 to 1.3 Å, and 3 atoms have between them formed 1 C–H bond of 1.11 Å and 1 C–C bond of 1.49 Å.", "Formation energy, not settled: 0.57 eV with the Fermi level in mid-gap (0.29 eV at the valence-band top and 0.57 eV at the conduction-band bottom), with a chemical potential, counted from the element at 0 K, of 0.00 eV for C, in equilibrium with elemental C, solid CH₄ from the Materials Project and solid NH₃ from the Materials Project. By these energies the crystal can't form from H₂, N₂ and O₂ at 1000 K and 1 bar (−0.71 eV for H, −1.03 eV for N and −1.10 eV for O), so, of the growths that its competing phases allow, the one that needs the least of those gases is taken, whether or not it is the best. These energies put the crystal 109 meV per atom above its competing phases of other formulas, so it is taken as level with them, which narrows the chemical potentials' range or fixes them.", "At a charge of +1 the defect can capture an electron from the conduction-band bottom, which frees 3.91 eV. Its luminescence isn't settled, since its levels aren't, so these numbers are only for information. The atoms then move, by 2.9 amu^½ Å in mass-weighted distance, and give 0.52 eV to phonons, so the emission peaks at 3.40 eV. Of that relaxation, 0.23 eV is the correction for the cell's size, mostly for the ions' polarisation beyond it. The motion and its forces are only those within the cell. By the forces that set off that motion, the phonons' mean energy is 124 meV, and so the Huang–Rhys factor is 4.2. That makes the band 0.60 eV wide at half its height in the cold, and 0.60 eV at 300 K. The two states' parabolas cross 5.6 eV up, which is the classical barrier to capture without light. Any error in HSE06's gap passes into these energies.", "At a charge of +2 at least one starting structure didn't settle, or rearranged the whole cell, and is left out."], "on_the_method": {"known_error": "This sort of defect wasn't checked systematically, but donors' levels deeper than 0.1 eV were 0.4 eV from measured ones on average, and anion vacancies' 0.6 eV; formation energies were 0.5 eV off for Schottky and Frenkel pairs, nearly all in halides, and a like calculation of neutral oxygen vacancies was 0.8 eV off."}}, "run_times": {"this_property": ["Our DFT code, r²SCAN single point, 2 runs (80 atoms): 9 s (18 k-points) and 17 s (48 k-points) on 16 vCPUs (AMD EPYC).", "Our DFT code, r²SCAN single point with band energies, 3 runs (80 atoms): from 10 s (24 k-points, bands at 4 k-points) to 41 s (18 k-points, bands at 60 k-points) on 16 vCPUs (AMD EPYC), summing to 75 s.", "Our DFT code, HSE06 single point with band energies (80 atoms, 8 k-points, bands at 2 k-points): 3.8 min on 32 vCPUs (Intel Xeon).", "Our DFT code, r²SCAN DFPT Γ-point phonons, permittivity and Born charges with their ground state (80 atoms, 18 k-points, further k-points of its own for the field's response): 3.6 min on 16 vCPUs (AMD EPYC).", "pydefect, finite-size charge corrections, 13 runs: 2 to 3 s each on 4 vCPUs, summing to 31 s.", "Its runs, timed or not, include those on the perfect crystal, and any on an element, but not those behind its hull of competing phases."]}}